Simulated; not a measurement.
{"formula": "PuMo2Si2C", "space_group": "P4/mmm", "property": "relaxed structure and formation energy", "method": {"name": "r²SCAN", "program": "dft", "known_error": "On compounds of Pa to Cm in our tests, with or without rVV10, it missed over 50 measured formation enthalpies by 0.07 to 0.08 eV per atom and 147 volumes by 2.2% on average."}, "notes": ["A learned potential took the relaxation's first steps, and DFT finished it. No distortion of lower symmetry was looked for, except any that an order of spins or orbitals brings, so the crystal may be unstable against one.", "The values with spin–orbit coupling rest on a further run, with no atom moved and the spins started along c. All the others leave it out. With Pa to Cm we haven't tested the coupling's effect on the formation energy against measurement, and it can differ much between functionals and between programs.", "The hull is built from a list of measured and predicted phases of these elements, in the same method. Most of those were relaxed by a learned potential and then loosely by DFT, which in a few left the potential's cell as it was.", "In our tests the cohesive energies of 22 transition metals missed by 0.4 eV per atom on average, and a compound carries its elements' errors in proportion.", "In our tests the cohesive energies of Th to Cm missed by up to 1 eV per atom.", "The density takes Pu's mass number as 244.", "The states at the Fermi level are averaged over about 0.1 eV.", "Our list of phases has no other structure of this formula, so none was compared.", "A partly filled 5f shell has several states in r²SCAN, and a calculation can end in one that is up to 0.1 eV per atom above the lowest, with another gap and another ranking of the magnetic orders. In our tests, r²SCAN's volumes for metals with moments on plutonium ran from 6% too small to 10% too large.", "The moments on plutonium are the spins alone, without the orbital moment, which opposes the spin and is usually as large or larger. The real moments on plutonium, and their order, may be quite different, and in many such metals they vanish. With five 5f electrons plutonium's real moment is about 1 μB at most, and with six it is zero, so a larger spin here doesn't mean a larger real moment.", "Plutonium has no stable isotope, so this crystal is radioactive.", "DFT can miss strong correlation in the 5f bands of plutonium, so the real states at the Fermi level may be quite different.", "r²SCAN can give a metal moments that are too large, or that the real one lacks, and can choose the wrong order."], "values": {"formation_energy_eV_per_atom": -0.458, "energy_above_hull_meV_per_atom": 0, "cohesive_energy_eV_per_atom": 5.7, "band_gap_eV": 0.0, "states_at_fermi_level_per_eV_per_atom": 0.33, "unenhanced_sommerfeld_coefficient_mJ_per_K2_per_mol_of_atoms": 0.77, "density_g_per_cm3": 8.93, "volume_Å3_per_atom": 15.63, "magnetic_order": "antiferromagnetic", "kind_of_order_is_decided_in_this_method": true, "net_moment_μB_per_formula_unit": 0.0, "formation_energy_with_spin_orbit_eV_per_atom": -0.451, "band_gap_with_spin_orbit_eV": 0.0, "states_at_fermi_level_with_spin_orbit_per_eV_per_atom": 0.36, "dimensions_of_bonding": 3, "is_polar": false, "nearest_neighbours_Å": {"Mo–C": 2.1, "Si–Si": 2.35, "Pu–C": 2.66}, "neighbours": {"Pu": "2 C at 2.66 Å (180° apart), 8 Si at 3.19 Å and 8 Mo at 3.39 Å", "Mo": "2 C at 2.10 Å (180° apart), 4 Si at 2.57 Å, 4 Mo at 2.97 Å and 4 Pu at 3.39 Å", "Si": "1 Si at 2.35 Å, 4 Mo at 2.57 Å and 4 Pu at 3.19 Å [1 more Si at 2.97 Å]", "C": "4 Mo at 2.10 Å and 2 Pu at 2.66 Å [CMo₄Pu₂ octahedron]"}, "lowest_mixture_of_other_formulas": [{"formula": "Pu2Mo3Si4", "space_group": "P2_1/c", "share_of_atoms": 0.75, "formation_energy_eV_per_atom": -0.555, "structure_is_from": "the Materials Project"}, {"formula": "MoC", "space_group": "P-6m2", "share_of_atoms": 0.167, "formation_energy_eV_per_atom": -0.159, "structure_is_from": "the Materials Project"}, {"formula": "C", "share_of_atoms": 0.083}], "energy_above_that_mixture_meV_per_atom": -15}, "structure": {"cell": {"a": 4.197, "c": 5.326}, "sites": [["Pu", "1a", 0, 0, 0], ["Mo", "2e", 0, 0.5, 0.5], ["Si", "2h", 0.5, 0.5, 0.2209], ["C", "1b", 0, 0, 0.5]], "relaxed_in": "r²SCAN", "before_relaxation": {"source": "a calculated one, made by putting other elements into a structure from the Materials Project or the Crystallography Open Database and relaxing it with the learned potential PET-OMat", "space_group": "P4/mmm", "cell": {"a": 4.189, "c": 5.324}, "sites": [["Pu", "1a", 0, 0, 0], ["Mo", "2e", 0, 0.5, 0.5], ["Si", "2h", 0.5, 0.5, 0.2181], ["C", "1b", 0, 0, 0.5]]}}, "notes_on_the_results": {"notes": ["The formation energy is relative to distorted δ-Pu (not its usual form, antiferromagnetic in r²SCAN, unlike the real metal), bcc Mo, diamond Si and graphite.", "The relaxed crystal is itself among the listed phases, one built by analogy with a form of CeMo₂Si₂C."]}, "run_times": {"relaxation_and_ground_state": ["r²SCAN single point, 11 runs (spin-polarised): from 6 s (6 atoms, 96 k-points) to 85 s (12 atoms, 216 k-points, light settings) on 4 vCPUs, summing to 7.2 min.", "r²SCAN single point (12 atoms, 490 k-points, spin-polarised): 22 s on 16 vCPUs (Intel Xeon).", "r²SCAN relaxation, 2 runs (spin-polarised): 24 s (6 atoms, 392 k-points, 6 steps) and 36 s (12 atoms, 200 k-points, 4 steps) on 16 vCPUs (Intel Xeon).", "r²SCAN single point with band energies (12 atoms, 490 k-points, bands at 138 k-points, spin-polarised): 31 s on 16 vCPUs (Intel Xeon).", "r²SCAN single point with density of states (12 atoms, 108 k-points, 864-point k-mesh for the density of states, spin-polarised): 23 s on 16 vCPUs (Intel Xeon).", "r²SCAN+SOC single point with density of states (12 atoms, 108 k-points, 864-point k-mesh for the density of states): 3.0 min on 16 vCPUs (Intel Xeon).", "Together these used 1.9 vCPU-hours."]}}